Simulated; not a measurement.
{"formula": "BaP4Te2", "space_group": "Pnma", "property": "point defect", "of": {"defect": "Te vacancy", "site": ["Te", "4c", 0.4373, 0.25, 0.4404]}, "method": {"name": "DD-RSH-CAM supercell at one k-point, with the atoms held where r²SCAN+rVV10 left them after a search in PBEsol, and corrected for its size", "program": "VASP 6.6.1, with our DFT code for the band gap and the permittivities, and pydefect 0.10.1 for the correction", "known_error": "Seven anion vacancies' levels were 0.2 eV from measured ones on average."}, "notes": ["Charges from +2 to −4 were calculated, in a supercell of 56 atoms whose images lie 9.6 Å apart. There, at one mean-value k-point, away from Γ, VASP relaxed 14 defect structures with PBEsol, and then, with r²SCAN+rVV10, the best at each charge that the defect held. A relaxation stops, often at its first step in the second functional, once it is predicted to gain under 4 meV more in the first or 8 meV in the second, and that gain is counted. One that runs out of steps may have up to 50 meV left. The size correction (after Kumagai and Oba) uses a static permittivity of 12.2 to 19.5 by axis. Of two sites it is on the one that is lowest at a charge of 0, by 0.06 eV in PBEsol. Its other charges were started only there, and on another site its levels may differ.", "VASP then ran DD-RSH-CAM on seven of the defect's structures and on the perfect cell, with the atoms held. Those are the states that were stable in r²SCAN or might become so, and the hybrid hasn't tested any other charge. The valence-band top is the perfect cell's highest level, moved by r²SCAN's step from its k-point to the true top, and the gap of 1.7 eV is DD-RSH-CAM's by our DFT code. These values leave out spin–orbit coupling, which narrows the ground state's gap by 0.04 eV. DD-RSH-CAM's share of exact exchange falls from 100% at short range to 10% at long range, which is the inverse of the crystal's electronic permittivity, and is half way between at 0.4 Å.", "The remaining notes are on the crystal's structure and ground state.", "The gap in r²SCAN+rVV10 is typically 20 to 30% too narrow, by our tests."], "values": {"host_band_gap_eV": 1.72, "stable_charges": [1, 0, -2], "transition_levels": [{"charges": "+1/0", "above_valence_band_eV": 0.23, "below_conduction_band_eV": 1.49}, {"charges": "0/-2", "above_valence_band_eV": 1.41, "below_conduction_band_eV": 0.31}]}, "structure": {"cell": {"a": 16.564, "b": 6.498, "c": 7.095}, "sites": [["Ba", "4c", 0.1621, 0.25, 0.1003], ["P", "4c", 0.0967, 0.25, 0.6659], ["P", "4c", 0.3785, 0.25, 0.1206], ["P", "8d", 0.0651, 0.0063, 0.4619], ["Te", "4c", 0.2473, 0.25, 0.5952], ["Te", "4c", 0.4373, 0.25, 0.4404]], "relaxed_in": "r²SCAN+rVV10", "starting_structure": "a measured one from the Crystallography Open Database"}, "ground_state": {"method": "r²SCAN+rVV10", "program": "our DFT code", "energy_above_hull_meV_per_atom": 0, "magnetic_order": "none"}, "notes_on_the_results": {"notes": ["As the Fermi level rises through the gap, the defect's charge goes from +1 to 0, then −2. (+1/0) lies 0.23 eV above the valence-band top and 1.49 eV below the conduction-band bottom. (0/−2) lies 1.41 eV above the valence-band top and 0.31 eV below the conduction-band bottom. It takes more than one electron at once (negative U), and there the charge −1 lies 0.17 eV higher.", "Counting from the valence-band top, the study from r²SCAN+rVV10's energies, in HSE06's gap of 1.7 eV, has (+1/0) at 0.19 eV; (0/−2) at 1.35 eV. That puts (+1/0) 1.51 eV and (0/−2) 0.35 eV below HSE06's conduction-band bottom.", "At a charge of 0, its nearest P (at first 2.47 Å away) moves about 0.3 Å inwards. At a charge of +1, with one unpaired electron and 49% of the atoms' spin on one P, its nearest P (at first 2.47 Å away) moves about 0.05 Å inwards. At a charge of −2, its nearest P (at first 2.47 Å away) moves about 0.4 Å inwards."]}, "run_times": {"this_property": ["Our DFT code, r²SCAN DFPT permittivity and Born charges with their ground state (28 atoms, 32 k-points, further k-points of its own for the field's response): 3.5 min on 16 vCPUs (AMD EPYC).", "Our DFT code, RPA@r²SCAN dielectric matrix at one q-point with its ground state (28 atoms, 2 k-points, 3,186 empty bands, 100 eV screening cutoff): 6.7 min on 16 vCPUs (Intel Xeon).", "Our DFT code, DD-RSH-CAM single point (28 atoms, 18 k-points): 5.4 min on 32 vCPUs (Intel Xeon).", "Our DFT code, DD-RSH-CAM's screened stand-in single point with band energies (28 atoms, 18 k-points, bands at 3 k-points): 6.2 min on 32 vCPUs (Intel Xeon).", "Our DFT code, r²SCAN single point (28 atoms, 18 k-points): 19 s on 4 vCPUs (AMD EPYC).", "Our DFT code, r²SCAN single point (28 atoms, 60 k-points): 16 s on 16 vCPUs (AMD EPYC).", "Our DFT code, r²SCAN single point with band energies, 3 runs (28 atoms, 18 k-points): from 12 s (bands at 11 k-points) to 20 s (bands at 37 k-points) on 16 vCPUs, summing to 47 s.", "Our DFT code, HSE06 single point with band energies (28 atoms, 18 k-points, bands at 3 k-points): 4.2 min on 32 vCPUs (Intel Xeon).", "Our DFT code, r²SCAN single point with band energies (28 atoms, 24 k-points, bands at 4 k-points): 15 s on 16 vCPUs (Intel Xeon).", "Our DFT code, r²SCAN DFPT Γ-point phonons, permittivity and Born charges with their ground state (28 atoms, 32 k-points, further k-points of its own for the field's response): 5.5 min on 16 vCPUs (Intel Xeon).", "pydefect, finite-size charge corrections, 24 runs: 2 to 4 s each on 4 vCPUs, summing to 62 s.", "Its runs, timed or not, include those on the perfect crystal, and the semilocal search for the defect's structures."]}}